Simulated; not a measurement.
{"formula": "Ga2SeS", "space_group": "P-3m1", "property": "one free layer's structure and bands, and the energy to peel it off the crystal", "method": {"name": "r²SCAN+rVV10, with HSE06 for the gap that is marked so", "program": "dft", "known_error": "In our tests its exfoliation energies lay within the wide scatter of measurements for three crystals and 35% under the one measurement for a fourth, the gaps of 11 monolayers were on average a fifth narrower than tunnelling spectra give on a substrate (which itself narrows them), and the ionisation energies of three dichalcogenides were within 0.15 eV of the usual values on a substrate, so that with the narrow gaps their affinities came out 0.4 to 0.6 eV too large, while wide-gap BN's ionisation energy was 1.5 eV too small. Those tests were all without HSE06."}, "notes": ["The layer is polar, so its ionisation energies and affinities are for its lower face and then its upper one, by the heights in its structure.", "The layer's values leave out spin–orbit coupling.", "The shortest contact between the crystal's layers is S–S.", "The layer was relaxed with about 14 Å of vacuum between its images, keeping its symmetry, and wasn't tested for distortions or unstable vibrations. Its cell is converged to about 0.3% by its stress, with any steps made between relaxations in fixed cells.", "The space group and the ground state are the bulk crystal's, as are the sizes of the errors in the later notes, though their warnings about the method hold for the layer too.", "The remaining notes are on the crystal's structure and ground state.", "The gap in r²SCAN+rVV10 is typically 20 to 30% too narrow, by our tests."], "caution": "Some of these results are doubtful; see the notes after them.", "structure": {"free_layer": {"layer_group_in_its_standard_setting": "p3m1", "cell": {"a": 3.668, "b": 3.668, "gamma": 120.0}, "columns": ["element", "x", "y", "height_Å"], "atoms": [["Ga", 0.6667, 0.3333, -1.299], ["Ga", 0.6667, 0.3333, 1.135], ["Se", 0.3333, 0.6667, 2.331], ["S", 0.3333, 0.6667, -2.331]], "relaxed_in": "r²SCAN+rVV10"}, "bulk_crystal": {"cell": {"a": 3.668, "c": 15.828}, "sites": [["Ga", "2d", "1/3", "2/3", 0.1655], ["Ga", "2d", "1/3", "2/3", 0.3193], ["Se", "2d", "1/3", "2/3", 0.6051], ["S", "2d", "1/3", "2/3", 0.8996]], "relaxed_in": "r²SCAN+rVV10", "starting_structure": "a calculated one from the Materials Project"}}, "values": {"exfoliation_energy_meV_per_Å2": 15.4, "exfoliation_energy_meV_per_atom": 45, "layer_band_gap_eV": 2.65, "layer_gap_is_direct": false, "layer_least_direct_gap_eV": 2.86, "layer_valence_top_at": "a point 0.2 of the way from Γ to K", "layer_conduction_bottom_at": "M", "layer_band_gap_hse06_eV": 3.11, "layer_ionisation_energy_eV": [6.38, 6.16], "layer_electron_affinity_eV": [3.73, 3.52], "layer_step_in_vacuum_level_eV": 0.21, "layer_magnetic_order": "none", "layer_thickness_between_outermost_nuclei_Å": 4.66, "layer_strain_when_freed_percent": 0.0, "layer_spacing_in_the_crystal_Å": 7.91, "shortest_contact_between_layers_Å": 3.82}, "ground_state": {"method": "r²SCAN+rVV10", "program": "dft", "energy_above_hull_meV_per_atom": 11, "magnetic_order": "none"}, "notes_on_the_results": {"notes": ["Where the edges lie is less sure than the gap, since other valleys may come close.", "In HSE06, by the DFT code, at the same positions and without spin–orbit coupling or a dipole correction, the layer's gap is 3.11 eV, indirect by 0.22 eV. The crystal's gap in HSE06 is 2.14 eV."]}, "run_times": {"this_property": ["r²SCAN+rVV10 single point, 9 runs: from 6 s to 12 s (both of those: 4 atoms, 36 k-points, cell with vacuum) on 4 vCPUs (AMD EPYC), summing to 79 s.", "r²SCAN+rVV10 relaxation in a fixed cell, 2 runs (4 atoms, 36 k-points, cell with vacuum, 4 steps): 10 to 13 s each on 4 vCPUs (AMD EPYC).", "r²SCAN+rVV10 single point with band energies, 2 runs (4 atoms, 36 k-points, cell with vacuum): 10 s (bands at 21 k-points) and 14 s (bands at 39 k-points) on 4 vCPUs (AMD EPYC).", "HSE06 single point with band energies (4 atoms, 36 k-points, bands at 3 k-points, cell with vacuum): 12 s on 16 vCPUs (AMD EPYC).", "HSE06 single point (8 atoms, 72 k-points): 15 s on 16 vCPUs (AMD EPYC).", "Together these used 16 vCPU-minutes."]}}